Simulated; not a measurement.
{"formula": "Rh5Sn2Ge", "space_group": "Pbam", "property": "orbital make-up of the electronic states", "method": {"name": "r²SCAN, with Löwdin's projections of the states", "program": "our DFT code", "known_error": "In our tests on 61 crystals, our DFT code and VASP agreed within 0.05 eV on a centre and 1 point on a share nine times in ten, but another choice of orbitals often changes a share by 10 to 60% of itself, and typically moves a centre by 0.1 eV, or by 0.3 for an early metal's d and 0.7 for a metal's p."}, "notes": ["Our DFT code projects the states on free atoms' orbitals, made orthogonal by Löwdin's method, and our own script averages over energy, so counts and shares are approximate.", "A shell's centre is the mean energy of the middle 80% of its filled states, over all its element's atoms, and its marks are the means around their 10% and 90% points. Its count includes its share of the bonds, so a formally empty shell has one too.", "Energies are from the Fermi level, and states are counted down to −12 eV, or −17 for Sn 5s, Sn 5p, Ge 4s and Ge 4p. A shell may have gaps between its marks, so its centre is a mean and needn't be a level. Weight in a distant band can pull a mark far out, and the centre too.", "Densities of states are of both spins, and are converged to about 5%, except beside narrow peaks and in dips. Those at the Fermi level are averaged over about 0.1 eV, so beside a steep edge they take in its tail.", "The rest of the states lies in shells that aren't named, such as most elements' outer s, or in no orbital, as between the atoms. Most metals' empty p shells aren't projected on, so their neighbours' counts and shares take in part of that weight.", "These states are calculated without spin–orbit coupling, which would split Sn 5p."], "values": {"filled_shells": {"Rh 4d": {"electrons_per_atom": 8.4, "centre_eV": -2.55, "lower_mark_eV": -4.9, "upper_mark_eV": -0.8}, "Sn 5s": {"electrons_per_atom": 1.3, "centre_eV": -8.59, "lower_mark_eV": -10.2, "upper_mark_eV": -4.0}, "Sn 5p": {"electrons_per_atom": 2.4, "centre_eV": -4.41, "lower_mark_eV": -7.0, "upper_mark_eV": -1.9}, "Ge 4s": {"electrons_per_atom": 1.3, "centre_eV": -9.72, "lower_mark_eV": -11.0, "upper_mark_eV": -5.5}, "Ge 4p": {"electrons_per_atom": 2.7, "centre_eV": -4.3, "lower_mark_eV": -6.8, "upper_mark_eV": -1.4}}, "states_at_the_fermi_level_per_eV_per_atom": 0.83, "mean_states_per_eV_per_atom_in_ranges_from_the_fermi_level": {"−1.5 to 0 eV": 1.05, "−0.3 to 0 eV": 0.77, "0 to 0.3 eV": 0.5, "0 to 1.5 eV": 0.43}, "shares_at_the_fermi_level_percent": {"Rh 4d": 84, "Sn 5p": 5, "Ge 4p": 4, "Sn 5s": 3, "the rest": 4}, "states_at_the_fermi_level_per_eV_per_atom_of_its_element": {"Rh 4d": 1.12, "Sn 5s": 0.085, "Sn 5p": 0.18, "Ge 4s": 0.019, "Ge 4p": 0.24}}, "structure": {"cell": {"a": 5.579, "b": 10.625, "c": 4.13}, "sites": [["Rh", "2a", 0, 0, 0], ["Rh", "4g", 0.107, 0.2729, 0], ["Rh", "4h", 0.1707, 0.5991, 0.5], ["Sn", "4h", 0.1366, 0.8526, 0.5], ["Ge", "2c", 0, 0.5, 0]], "relaxed_in": "r²SCAN", "starting_structure": "a calculated one from the Alexandria database"}, "ground_state": {"method": "r²SCAN", "program": "our DFT code", "energy_above_hull_meV_per_atom": 0, "magnetic_order": "none"}, "notes_on_the_results": {"notes": ["Within 1.5 eV of the Fermi level the density of states, per eV and atom and averaged over about 0.1 eV, is highest (1.80) at the lower end of that range. Within 1.5 eV of the Fermi level it is lowest (0.18) at +0.40 eV."]}, "run_times": {"this_property": ["Our DFT code, r²SCAN single point with density of states (16 atoms, 252 k-points, 1,344-point k-mesh for the density of states): 54 s on 16 vCPUs (AMD EPYC)."]}}